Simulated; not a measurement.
{"formula": "Ca2PdP2", "space_group": "C2/m", "property": "electric field gradients and quadrupole couplings", "method": {"name": "r²SCAN", "program": "dft", "known_error": "In our tests on 74 crystals, 83 quadrupole couplings of various elements lay typically 10% from the measured ones, and within 25% four times in five, though small ones can be far off."}, "notes": ["The gradients are for atoms at rest. Vzz is the tensor's principal value of largest size. A coupling is the size of eQVzz/h, for the isotope's tabulated quadrupole moment Q (Stone, IAEA, INDC(NDS)-0833, 2021). A site's number counts its element's sites in the structure's order."], "caution": "Some of these results are doubtful; see the notes after them.", "values": {"sites": {"Ca1": {"Vzz_1e21_V_per_m2": -1.63, "asymmetry": 0.72, "Vzz_axis": "towards a neighbouring P", "isotope": "43Ca", "quadrupole_coupling_size_MHz": 1.61, "highest_NQR_line_MHz": 0.326}, "Ca2": {"Vzz_1e21_V_per_m2": -2.15, "asymmetry": 0.0, "Vzz_axis": "along a (along its bonds to P and Pd)", "isotope": "43Ca", "quadrupole_coupling_size_MHz": 2.13, "highest_NQR_line_MHz": 0.455}, "Pd": {"Vzz_1e21_V_per_m2": null}, "P1": {"Vzz_1e21_V_per_m2": 7.74, "asymmetry": 0.44}, "P2": {"Vzz_1e21_V_per_m2": 11.0, "asymmetry": 0.26}}}, "structure": {"cell": {"a": 10.312, "b": 4.259, "c": 10.379, "beta": 116.26}, "sites": [["Ca", "4i", 0.097, 0, 0.4007], ["Ca", "4i", 0.2924, 0, 0.8578], ["Pd", "4i", 0.4394, 0, 0.186], ["P", "4i", 0.0301, 0, 0.9077], ["P", "4i", 0.3875, 0, 0.3964]], "relaxed_in": "r²SCAN", "starting_structure": "a calculated one from the Alexandria database"}, "ground_state": {"method": "r²SCAN", "program": "dft", "energy_above_hull_meV_per_atom": 62, "magnetic_order": "none"}, "notes_on_the_results": {"notes": ["In 10²¹ V/m², Vzz comes out as +19.6 (asymmetry 0.19) at Pd. That isn't given as a value, since it's what is left of large parts that cancel, on which our codes have disagreed.", "At P1 and P2, a coarser mesh of k-points may change the gradient by up to a quarter, or by 0.04 × 10²¹ V/m² where it is small."]}, "run_times": {"this_property": ["r²SCAN single point with electric field gradients, 2 runs (10 atoms): 17 s (960 k-points) and 35 s (2,304 k-points) on 16 vCPUs (AMD EPYC)."]}}